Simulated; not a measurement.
{"formula": "Li2ZnBr4", "space_group": "Pnma", "property": "vacancy", "of": {"defect": "Br vacancy", "site": ["Br", "4c", 0.4109, 0.25, 0.7228], "charge": 0}, "method": {"name": "r²SCAN supercell, relaxed in a fixed cell", "program": "dft", "known_error": "In 25 pure metals the vacancy's energy was 0.3 eV from the measured one on average and up to 1.1 eV off, and five vacancies other than O's in compounds with a gap were 0.2 to 1.1 eV too low; no alloy or metallic compound was checked, and of magnetic compounds only two oxides, whose O vacancies were 0.3 and 0.9 eV too high."}, "notes": ["It is in a supercell of 84 atoms that repeats every 10.2 Å.", "In the compound the chemical potential of Br is at most its element's, and wherever it is lower, the vacancy costs less by as much.", "Only the neutral defect was calculated, though in a crystal with a gap a charged one may cost less.", "An element's sites are numbered in the order in which the structure lists them.", "The remaining notes are on the crystal's structure and ground state.", "The gap of a halide in r²SCAN is typically 25 to 35% too narrow, by our tests."], "structure": {"cell": {"a": 13.609, "b": 7.878, "c": 6.465}, "sites": [["Li", "4a", 0, 0, 0], ["Li", "4c", 0.2335, 0.25, 0.5017], ["Zn", "4c", 0.4127, 0.25, 0.0909], ["Br", "4c", 0.0749, 0.25, 0.2505], ["Br", "4c", 0.4109, 0.25, 0.7228], ["Br", "8d", 0.1662, 0.5076, 0.7515]], "relaxed_in": "r²SCAN", "starting_structure": "a measured one from the Crystallography Open Database"}, "values": {"formation_energy_with_its_atom_put_in_its_element_eV": 3.36, "the_same_with_no_atom_moved_eV": 3.7, "element_as": "solid Br₂ (space group Cmce)", "change_of_net_moment_muB": 1.0}, "ground_state": {"method": "r²SCAN", "program": "dft", "energy_above_hull_meV_per_atom": 3, "magnetic_order": "none"}, "notes_on_the_results": {"notes": ["Of the sites that DFT relaxed, the cheapest is Br2.", "Relaxing moves the nearest atoms: 1 Zn by 0.36 Å inwards; 3 Li by 0.20 Å outwards.", "The crystal's gap in r²SCAN is 4.52 eV, and the vacancy leaves 1.0 electrons in it, about 2.3 eV above the valence band, and 1.0 empty states in it, about 3.8 eV above the valence band.", "A learned potential (PET-OMat) gave DFT its first guesses, and found no other low minimum by pushing the atoms around this vacancy. From the undistorted crystal, DFT reached the same energy. Also relaxed: Br3, 0.01 eV higher (its largest move is Zn's 0.44 Å and its highest filled level lies about 2.3 eV above the valence band); Br1 from the undistorted crystal, 0.03 eV higher (its largest move is Zn's 0.45 Å and its highest filled level lies about 2.3 eV above the valence band); Br1 from its first guess, 0.37 eV higher (its largest move is Zn's 1.67 Å, its shortest new contact is Br–Zn at 3.22 Å and its highest filled level lies about 3.1 eV above the valence band)."]}, "run_times": {"this_property": ["The learned potential PET-OMat, relaxations of a supercell with a vacancy (83 atoms, 3 defect positions): 65 s on 16 vCPUs (AMD EPYC).", "r²SCAN relaxation in a fixed cell, 13 runs (4 k-points): from 27 s (83 atoms, 5 steps) to 60 s (83 atoms, spin-polarised, 5 steps) on 16 vCPUs (AMD EPYC), summing to 9.1 min.", "r²SCAN single point, 19 runs (83 atoms, spin-polarised): from 29 s (4 k-points) to 92 s (12 k-points) on 16 vCPUs (AMD EPYC), summing to 14 min.", "r²SCAN single point, 2 runs (28 atoms): 14 s (12 k-points) and 29 s (36 k-points) on 4 vCPUs (AMD EPYC).", "Together these used 6.4 vCPU-hours.", "Its runs, timed or not, include those on the perfect crystal, but not any shared ones behind its element's energy."]}}